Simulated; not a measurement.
{"material": "amorphous Ta₀.₆Ti₀.₄O₂.₃ on Si", "family": "amorphous insulators on silicon, germanium and other cubic channels", "design": {"channel": "Si", "host": "Ta", "guest": "Ti", "share": 0.4, "nitrogen": 0}, "what": "one cell of amorphous Ta₀.₆Ti₀.₄O₂.₃", "formula": "Ta18Ti12O69", "method": "Quenched from the melt with the learned potential PET-MAD, which also gave the vibrations, and relaxed with its cell in r²SCAN (our DFT code). The gap with vibrations is from one snapshot, so its difference from the gap at rest is noisy. A gap is at Γ. It passes over one filled level for every 20 anions, and up to as many empty ones that are spread over fewer than ten atoms. The optical permittivity is from r²SCAN in VASP.", "check_against_measurements": {"summary": "This method failed its check, against internal photoemission from one group on 12 channels and photoemission from seven groups on silicon. Between channels, a change in the insulator's conduction edge over the channel's valence edge was 0.68 eV off (root mean square), where 0.5 was allowed and predicting no change gives 0.70. A change of insulator was 0.69 eV off for electrons, against 0.64, and 0.87 for holes, against 0.92. Without silica, both were about twice as far off as predicting no change. Against internal photoemission, the conduction edges of insulators other than silica lay 0.5 eV too low on silicon, on average, and 0.5 eV too high on germanium. Barriers for holes were 0.7 eV too high on average, and Al₂O₃'s and HfO₂'s on silicon 0.9 to 2.3 eV too high. Nine of the alloy channels weren't compared, SiGe among them. The channel's gap, which the barrier for electrons subtracts, is unchecked, as are the density, the permittivity and the bonds.", "properties": {}}, "caveats": ["By our own rule, a cell is partly crystallised if its cations' strongest Bragg peak is over half a perfect crystal's. Glassy ones have 0.15 to 0.4 of it, and some lie between.", "The hybrid's gaps of these glasses can miss those of real films by about 2 eV either way. Silica's is 9.9 eV against a measured 8.9 (Afanas'ev and Stesmans, 2000)."], "quench_ps": 14.1, "partly_crystallised": false, "density_g_cm3": 5.464, "optical_permittivity_zz": 3.946, "gap_ev": {"r2scan": 3.75, "hse06": 4.96, "dielectric_dependent_pbe0": 5.764, "dielectric_dependent_pbe0_with_vibrations": 5.311}, "cations": {"Ta": {"anions_around": 5.222, "median_bond_angstrom": 1.93}, "Ti": {"anions_around": 5.25, "median_bond_angstrom": 1.917}}, "largest_force_left_ev_angstrom": 0.542, "structure_from_learned_potential": {"lattice_angstrom": [[11.352, 0.0, 0.0], [0.0, 11.352, 0.0], [0.0, 0.0, 11.352]], "sites_fractional": [["Ta", 0.3112, 0.833, 0.1852], ["Ta", 0.1484, 0.7293, 0.4253], ["Ta", 0.846, 0.2295, 0.2704], ["Ti", 0.9477, 0.4339, 0.0319], ["Ti", 0.5515, 0.7917, 0.9976], ["O", 0.823, 0.563, 0.2917], ["O", 0.0917, 0.8932, 0.3851], ["Ta", 0.7302, 0.9726, 0.9344], ["O", 0.009, 0.6643, 0.3774], ["O", 0.151, 0.8024, 0.118], ["O", 0.2582, 0.6877, 0.751], ["O", 0.8737, 0.3938, 0.6509], ["O", 0.4656, 0.5331, 0.4296], ["Ta", 0.8805, 0.2601, 0.5599], ["O", 0.7673, 0.0542, 0.788], ["O", 0.8997, 0.6429, 0.5853], ["O", 0.557, 0.0763, 0.8511], ["O", 0.9338, 0.9331, 0.5562], ["O", 0.8136, 0.8163, 0.3955], ["O", 0.5072, 0.9589, 0.6354], ["O", 0.8732, 0.327, 0.4098], ["O", 0.9287, 0.7024, 0.8002], ["Ta", 0.9335, 0.9411, 0.3915], ["O", 0.518, 0.4998, 0.8729], ["Ti", 0.5517, 0.5788, 0.5582], ["O", 0.0889, 0.7609, 0.588], ["Ti", 0.4052, 0.6105, 0.8229], ["Ti", 0.8208, 0.6654, 0.9411], ["O", 0.9637, 0.1582, 0.1849], ["O", 0.3543, 0.5147, 0.1908], ["O", 0.8308, 0.0817, 0.0126], ["O", 0.9446, 0.6759, 0.0493], ["O", 0.2052, 0.3468, 0.7461], ["O", 0.2198, 0.5858, 0.4916], ["O", 0.0738, 0.1473, 0.8568], ["Ti", 0.6414, 0.4523, 0.789], ["Ti", 0.7226, 0.5067, 0.1819], ["O", 0.6853, 0.2984, 0.8244], ["O", 0.9751, 0.4931, 0.8836], ["O", 0.6121, 0.9372, 0.0488], ["Ti", 0.4969, 0.5178, 0.2736], ["O", 0.032, 0.2026, 0.6109], ["O", 0.2936, 0.8497, 0.5405], ["O", 0.6267, 0.8553, 0.8424], ["Ta", 0.4492, 0.9052, 0.4762], ["Ta", 0.9323, 0.5438, 0.7295], ["Ti", 0.4208, 0.0585, 0.7683], ["O", 0.3232, 0.9295, 0.7784], ["Ta", 0.5374, 0.1405, 0.317], ["O", 0.4984, 0.1952, 0.6713], ["O", 0.946, 0.2887, 0.979], ["Ta", 0.3162, 0.1382, 0.0549], ["O", 0.8938, 0.1041, 0.3983], ["O", 0.0842, 0.5158, 0.6707], ["O", 0.7952, 0.5146, 0.0317], ["O", 0.5347, 0.7728, 0.5038], ["O", 0.3319, 0.1344, 0.8907], ["Ti", 0.9473, 0.8143, 0.6677], ["Ti", 0.6597, 0.1654, 0.747], ["O", 0.6009, 0.445, 0.6358], ["O", 0.3313, 0.3137, 0.0507], ["O", 0.3816, 0.5196, 0.6706], ["O", 0.2872, 0.1268, 0.6547], ["O", 0.5458, 0.6709, 0.7019], ["O", 0.6055, 0.6175, 0.2198], ["Ta", 0.238, 0.4781, 0.6127], ["O", 0.2813, 0.3388, 0.523], ["Ta", 0.4011, 0.2227, 0.5392], ["O", 0.8453, 0.3643, 0.1773], ["O", 0.0669, 0.8897, 0.7549], ["O", 0.7419, 0.1888, 0.5977], ["O", 0.6909, 0.1693, 0.2566], ["O", 0.3839, 0.0935, 0.4436], ["O", 0.5188, 0.2684, 0.4261], ["O", 0.1006, 0.4508, 0.0965], ["O", 0.4365, 0.7596, 0.1181], ["O", 0.2943, 0.5434, 0.9331], ["O", 0.7657, 0.8199, 0.6578], ["Ta", 0.9965, 0.1307, 0.016], ["Ta", 0.2155, 0.8316, 0.6968], ["Ta", 0.2638, 0.4594, 0.0667], ["O", 0.3801, 0.9012, 0.3191], ["O", 0.6034, 0.4034, 0.2311], ["O", 0.6921, 0.6014, 0.486], ["O", 0.3144, 0.9749, 0.0909], ["O", 0.576, 0.9995, 0.3889], ["O", 0.4363, 0.1484, 0.1888], ["O", 0.4358, 0.7432, 0.8955], ["Ta", 0.9942, 0.8343, 0.0818], ["Ta", 0.8359, 0.6576, 0.4273], ["O", 0.2524, 0.7172, 0.2989], ["Ta", 0.1527, 0.1986, 0.7268], ["O", 0.035, 0.9683, 0.9937], ["Ti", 0.6152, 0.8202, 0.6832], ["O", 0.9283, 0.8987, 0.2156], ["O", 0.7662, 0.5563, 0.8039], ["O", 0.1588, 0.1591, 0.0808], ["O", 0.6725, 0.6921, 1.0], ["O", 0.8392, 0.8474, 0.962]]}, "structure_after_r2scan": {"lattice_angstrom": [[10.698, 0.712, 0.154], [0.712, 12.143, 0.555], [0.154, 0.555, 11.619]], "sites_fractional": [["Ta", 0.3116, 0.8418, 0.1966], ["Ta", 0.1392, 0.7244, 0.4377], ["Ta", 0.8251, 0.2339, 0.2854], ["Ti", 0.955, 0.4243, 0.0467], ["Ti", 0.5443, 0.8, 0.9829], ["O", 0.8239, 0.5667, 0.3228], ["O", 0.0592, 0.8821, 0.3814], ["Ta", 0.7303, 0.0031, 0.914], ["O", 0.0049, 0.6691, 0.3818], ["O", 0.1528, 0.8146, 0.1348], ["O", 0.2802, 0.7423, 0.7666], ["O", 0.9833, 0.4291, 0.6079], ["O", 0.4765, 0.5112, 0.4367], ["Ta", 0.9561, 0.2894, 0.5652], ["O", 0.7921, 0.046, 0.761], ["O", 0.8997, 0.6559, 0.5977], ["O", 0.5692, 0.0766, 0.8035], ["O", 0.8795, 0.9115, 0.5435], ["O", 0.7794, 0.8058, 0.3902], ["O", 0.4895, 0.9652, 0.6219], ["O", 0.9239, 0.2808, 0.4106], ["O", 0.8978, 0.6943, 0.8009], ["Ta", 0.8884, 0.9303, 0.3798], ["O", 0.54, 0.4908, 0.8664], ["Ti", 0.5371, 0.5598, 0.5718], ["O", 0.0908, 0.7729, 0.5916], ["Ti", 0.408, 0.6099, 0.8353], ["Ti", 0.8611, 0.6602, 0.9637], ["O", 0.924, 0.1626, 0.1715], ["O", 0.3779, 0.4422, 0.198], ["O", 0.7988, 0.1095, 0.9888], ["O", 0.9693, 0.7087, 0.053], ["O", 0.206, 0.3227, 0.7443], ["O", 0.2027, 0.5787, 0.5118], ["O", 0.0522, 0.1619, 0.855], ["Ti", 0.6538, 0.412, 0.7872], ["Ti", 0.7527, 0.4922, 0.2234], ["O", 0.6579, 0.2629, 0.8225], ["O", 0.9636, 0.5244, 0.9119], ["O", 0.594, 0.9415, 0.9962], ["Ti", 0.5106, 0.442, 0.3071], ["O", 0.0918, 0.1846, 0.6127], ["O", 0.2788, 0.8901, 0.5436], ["O", 0.4932, 0.8689, 0.8187], ["Ta", 0.43, 0.9323, 0.4621], ["Ta", 0.9401, 0.549, 0.7378], ["Ti", 0.4318, 0.0126, 0.7651], ["O", 0.2399, 0.9949, 0.7441], ["Ta", 0.5214, 0.1355, 0.2953], ["O", 0.5794, 0.2084, 0.5823], ["O", 0.9222, 0.3095, 0.975], ["Ta", 0.3049, 0.1294, 0.0436], ["O", 0.8518, 0.0845, 0.3737], ["O", 0.1174, 0.5386, 0.7362], ["O", 0.8179, 0.5406, 0.0745], ["O", 0.5289, 0.8019, 0.5086], ["O", 0.3216, 0.1136, 0.8828], ["Ti", 0.9135, 0.8132, 0.6692], ["Ti", 0.6835, 0.1695, 0.711], ["O", 0.607, 0.4311, 0.6368], ["O", 0.342, 0.2901, 0.0188], ["O", 0.3756, 0.518, 0.6819], ["O", 0.3582, 0.1524, 0.6635], ["O", 0.5241, 0.6635, 0.6966], ["O", 0.5868, 0.5424, 0.2125], ["Ta", 0.2359, 0.4675, 0.635], ["O", 0.2982, 0.3517, 0.5332], ["Ta", 0.4173, 0.227, 0.5258], ["O", 0.8763, 0.3661, 0.1902], ["O", 0.0191, 0.8809, 0.7519], ["O", 0.8192, 0.247, 0.6408], ["O", 0.6718, 0.181, 0.2358], ["O", 0.3847, 0.1087, 0.4368], ["O", 0.4792, 0.2791, 0.3639], ["O", 0.1173, 0.4264, 0.0987], ["O", 0.4577, 0.782, 0.1293], ["O", 0.3002, 0.5302, 0.939], ["O", 0.7262, 0.8208, 0.6881], ["Ta", 0.9684, 0.1498, 0.0107], ["Ta", 0.1903, 0.8604, 0.6913], ["Ta", 0.2881, 0.4285, 0.0652], ["O", 0.3599, 0.9242, 0.3158], ["O", 0.6877, 0.3688, 0.3164], ["O", 0.6816, 0.609, 0.5116], ["O", 0.2989, 0.9771, 0.0931], ["O", 0.5793, 0.9973, 0.3709], ["O", 0.4254, 0.1278, 0.1696], ["O", 0.4508, 0.6917, 0.9366], ["Ta", 0.9867, 0.8602, 0.0834], ["Ta", 0.8269, 0.6609, 0.4424], ["O", 0.2708, 0.7339, 0.3286], ["Ta", 0.1885, 0.1728, 0.7543], ["O", 0.0344, 0.9948, 0.0143], ["Ti", 0.5686, 0.81, 0.671], ["O", 0.8926, 0.9025, 0.2099], ["O", 0.8026, 0.471, 0.7747], ["O", 0.1407, 0.1759, 0.0705], ["O", 0.6946, 0.724, 0.9693], ["O", 0.8525, 0.8869, 0.956]]}, "run_times": ["r²SCAN and HSE06 on the channel's crystal in our DFT code (8 atoms): 26 s on 16 vCPUs (Intel Xeon).", "melt, quench and vibrations of the glass with PET-MAD, 6 runs (99 atoms): 1,526 to 2,087 s each on 4 vCPUs (AMD EPYC).", "r²SCAN relaxation of the glass in our DFT code, 6 runs (99 atoms): 142 to 1,364 s each on 16 vCPUs (AMD EPYC, Intel Xeon).", "levels of the glass in our DFT code, once with HSE06 and twice with dielectric-dependent PBE0, 6 runs (99 atoms): 264 to 452 s each on 16 vCPUs (AMD EPYC, Intel Xeon).", "melt and quench of the insulator on the channel with PET-MAD, 10 runs (213 atoms): 914 to 1,287 s each on 16 vCPUs (AMD EPYC, Intel Xeon).", "r²SCAN relaxation of the stack in our DFT code, 10 runs (213 atoms): 122 to 420 s each on 16 vCPUs (AMD EPYC, Intel Xeon)."]}